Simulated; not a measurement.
{"formula": "C22F14", "space_group": "P2_1/c", "property": "relaxed structure and formation energy", "method": {"name": "r²SCAN+rVV10", "program": "dft", "known_error": "On crystals of molecules or chains in our tests, it missed measured formation enthalpies by 0.07 eV per atom and volumes by 3% on average; but in 131 F-rich crystals, r²SCAN+rVV10, mostly without a U, made every volume smaller than the measured one, by 6% on average. Its competing phases and elements may have used any of our builds. Put on one zero, their energies agreed within 0.13 meV per atom in nine of ten, but about one magnetic run in fifty ended in another state."}, "notes": ["The hull is built from a list of measured and predicted phases of these elements, in the same method. Most of those were relaxed by a learned potential and then loosely by DFT, which in a few left the potential's cell as it was.", "The cohesive energy is relative to free atoms, and not to free molecules.", "A label such as C1 counts that element's sites, in the structure's order.", "The formation energy is relative to graphite and F₂ molecules."], "caution": "Some of these results are doubtful; see the notes after them.", "structure": {"cell": {"a": 15.327, "b": 4.335, "c": 11.312, "beta": 91.69}, "sites": [["C", "4e", 0.015, 0.2237, 0.086], ["C", "4e", 0.0702, 0.6163, 0.4327], ["C", "4e", 0.086, 0.1166, 0.0229], ["C", "4e", 0.1418, 0.7219, 0.3691], ["C", "4e", 0.1719, 0.2239, 0.0412], ["C", "4e", 0.2262, 0.6128, 0.3872], ["C", "4e", 0.242, 0.1194, 0.9776], ["C", "4e", 0.2981, 0.7179, 0.3218], ["C", "4e", 0.3285, 0.2333, 0.9947], ["C", "4e", 0.3798, 0.6007, 0.3411], ["C", "4e", 0.3948, 0.1302, 0.9274], ["F", "4e", 0.0294, 0.0601, 0.6683], ["F", "4e", 0.1279, 0.5613, 0.7867], ["F", "4e", 0.1869, 0.0598, 0.6235], ["F", "4e", 0.288, 0.5628, 0.7397], ["F", "4e", 0.3469, 0.0491, 0.575], ["F", "4e", 0.4465, 0.702, 0.2805], ["F", "4e", 0.4743, 0.2481, 0.9399]], "relaxed_in": "r²SCAN+rVV10", "before_relaxation": {"source": "a measured one from the Crystallography Open Database", "space_group": "P2_1/c", "cell": {"a": 15.51, "b": 4.49, "c": 11.449, "beta": 91.57}, "sites": [["C", "4e", 0.0144, 0.2154, 0.085], ["C", "4e", 0.0695, 0.6102, 0.4334], ["C", "4e", 0.085, 0.1127, 0.0226], ["C", "4e", 0.1411, 0.7109, 0.3703], ["C", "4e", 0.1701, 0.2172, 0.0406], ["C", "4e", 0.2243, 0.6058, 0.3881], ["C", "4e", 0.24, 0.1176, 0.9772], ["C", "4e", 0.2965, 0.7059, 0.3234], ["C", "4e", 0.3253, 0.2298, 0.9937], ["C", "4e", 0.3763, 0.5918, 0.3424], ["C", "4e", 0.3908, 0.1302, 0.9282], ["F", "4e", 0.0285, 0.0765, 0.6668], ["F", "4e", 0.1277, 0.5785, 0.7883], ["F", "4e", 0.1848, 0.0744, 0.6224], ["F", "4e", 0.2863, 0.5806, 0.7421], ["F", "4e", 0.3429, 0.0595, 0.5742], ["F", "4e", 0.4436, 0.6895, 0.2819], ["F", "4e", 0.4703, 0.2463, 0.9405]]}}, "values": {"formation_energy_eV_per_atom": -0.685, "energy_above_hull_meV_per_atom": 304, "cohesive_energy_eV_per_atom": 5.74, "band_gap_eV": 0.37, "gap_is_direct": true, "least_direct_gap_eV": 0.37, "density_g_per_cm3": 2.34, "volume_Å3_per_atom": 10.43, "magnetic_order": "none", "dimensions_of_bonding": 0, "is_polar": false, "nearest_neighbours_Å": {"C–F": 1.32, "C–C": 1.36}, "neighbours": {"C1, C4, C5, C8, C9, C10 and C11": "1 F at 1.32 to 1.34 Å and 2 C at 1.36 to 1.42 Å", "C2, C3, C6 and C7": "3 C at 1.39 to 1.45 Å", "F1, F2, F3, F4, F5, F6 and F7": "1 C at 1.32 to 1.34 Å"}, "lowest_mixture_of_other_formulas": [{"formula": "C", "share_of_atoms": 0.514}, {"formula": "CF4", "space_group": "C2/c", "share_of_atoms": 0.486, "formation_energy_eV_per_atom": -2.036, "structure_is_from": "the Materials Project"}], "energy_above_that_mixture_meV_per_atom": 304}, "measured": ["Measured at 173 K: a = 15.510 Å, b = 4.490 Å, c = 11.449 Å and β = 91.57° (Journal of the American Chemical Society, 2004; COD 4112714). The relaxed volume is 5.7% smaller. In the measured cell, the relaxed fractional coordinates put every atom within 0.09 Å of its measured place.", "Measured on C22F14 (P21/c): band gap 2.5 eV (film, 10 nm).", "Measured on C22F14 (P21/c): optical gap 1.78 eV (film, spectroscopic ellipsometry).", "Measured: volume 11.07 Å³/atom (173 K, diffraction)."], "notes_on_the_results": {"notes": ["DFT reaches this structure both by itself and after a learned potential has taken the relaxation's first steps. No distortion of lower symmetry was looked for, except any that an order of spins or orbitals brings, so the crystal may be unstable against one.", "With a gap as narrow as this crystal's, r²SCAN+rVV10 can put the wrong valley lowest, as it does in Ge.", "Its volume ends 6% smaller than in the measured structure from which it began. The calculation leaves out thermal and zero-point expansion.", "The strongest bonds, judged by their lengths, form separate C₂₂F₁₄ groups, and the shortest contact between those is F–F at 2.65 Å.", "Another structure of this formula, a measured one (COD 1536265) in space group C2/m, made of separate C₂₂F₁₄ molecules whose atoms are bonded differently, lies 106 meV per atom above the crystal.", "No moments survive from a start with parallel spins.", "The band gap is direct, at the zone-boundary point k = (0, 0.5, 0.5). Here k is in the reciprocal axes of the conventional cell.", "In r²SCAN+rVV10, a gap as narrow as this crystal's is often half the real one, or less."]}, "run_times": {"relaxation_and_ground_state": ["The learned potential PET-MAD, first guess at the structure, which DFT may not use (72 atoms): 35 s on 4 vCPUs (Intel Xeon).", "r²SCAN+rVV10 single point, 4 runs (72 atoms): from 9 s (20 k-points, light settings) to 46 s (20 k-points, spin-polarised, light settings) on 16 vCPUs (Intel Xeon), summing to 1.8 min.", "r²SCAN+rVV10 relaxation, 5 runs (72 atoms): from 24 s (12 k-points, 7 steps) to 71 s (30 k-points, 10 steps) on 16 vCPUs (Intel Xeon), summing to 3.2 min.", "r²SCAN+rVV10 single point with band energies, 2 runs (72 atoms, 36 k-points): 19 s (bands at 5 k-points) and 42 s (bands at 69 k-points) on 16 vCPUs (Intel Xeon).", "Together these used 1.7 vCPU-hours."]}}